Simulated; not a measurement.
{"conductor": "Rh (fcc)", "boundary": "Σ3 (112)[1-10] symmetric tilt boundary", "disorientation_deg": 60.0, "guest": "Cu", "series": ["The resistance that guests add to the Σ3 (112)[1-10] symmetric tilt boundary of Rh (fcc)", "The resistance that Cu adds to conductors' grain boundaries"], "method": "Landauer transmission at zero bias between two semi-infinite perfect crystals, from plane-wave PAW DFT in our DFT code, in r²SCAN, PBEsol and LAK (the meta-GGA of Lebeda, Aschebrock and Kümmel), all on one structure. The junction's potential comes from a slab of 62 atoms, with about 15 Å or more of each crystal, k-points that span 38 Å or more, a Gaussian smearing of 0.1 eV and no search for lower electronic states. Each crystal's potential comes from a bulk run of its own. The plane waves fade out smoothly around 450 eV in r²SCAN, 360 eV in PBEsol and 570 eV in LAK. The conductance per area, G, is averaged over the electrons' energies at 300 K, with the atoms at rest, and is summed over 945 inequivalent k-points in r²SCAN, which the program refined. With G₁ and G₂ the perfect crystals' ballistic conductances, the specific resistance is 1/G − (1/G₁ + 1/G₂)/2, a formula that takes the arriving electrons' directions to be randomised. 1 fΩ m² is 10⁻¹⁵ Ω m². Those sizes and methods are of the cell with 5.65 guests per nm². The clean boundary has the same cutoffs, in its own repeat.", "structure_found_by": "The clean boundary is flat, ordered and at 0 K. 2,551 trials on interatomic potentials, ranked by the learned potential PET-MAD, proposed its forms. r²SCAN relaxed the best in a periodic bicrystal, whose boundaries are about 13 Å apart, and this is the lowest that ended soundly, or the simplest that ties with it. It was then set between two perfect crystals at r²SCAN's lattice, which were held at the offset of that bicrystal's grains, and r²SCAN relaxed the 19 Å between them again, in a slab with about 7 Å or more of each. At 1.41 guests per nm², a learned potential proposed the guest's sites, r²SCAN relaxed 6 of them, and the lowest sound one was taken. Each denser cell starts from that site in a smaller repeat, with no new search, so it needn't be the lowest form at its coverage, and whether it would form wasn't calculated. Every cell was relaxed as a bicrystal with guests at one of its two boundaries, whose grains could part and slide, and then between perfect crystals as the clean one was. The guests are an ordered array, and not a random one. The dilute guest had no moment over 0.1 μB, so no cell has spin.", "tests": "On 15 ordered grain boundaries in 11 conductors, 25 Å of each crystal in the slab changed the resistance by at most 0.5%. Relaxing a region about 10 Å thicker around each of those boundaries changed its resistance by at most 2%. As a second code, SIESTA with TBtrans repeated 200 of our smaller ordered boundaries in PBEsol, on the same structures and by the same formula. Of those, 95 had a guest, and 183 were drawn at random. It gave no result on 2 more. Our DFT code's whole resistance differed from SIESTA's by a median 1.3%, and by at most 20%. In seven null tests, in which the guest was the host's own atom in a shaken supercell, the resistance came within 1.5% of the clean boundary's, and our margin for a real change is twice that. Without the refined run, what the guests add in the main method moved by a median 0.2% of the clean boundary's resistance, and by at most 3%, in 51 cells of 19 cases. A null test at copper's coherent twin was then 3.6% off, so without that run the margin is 7% at a boundary that reflects under a tenth.", "lab_check": "We found no usable measurement of what a known amount of an impurity adds to a boundary's resistance. On elemental metals' clean boundaries this method missed its lab check, as in earlier studies, since real polycrystals resisted up to several times as much.", "the_dilute_site": {"about": "In r²SCAN, PBEsol and RPBE, on r²SCAN's structures, scaled to each method's lattice, at a fixed length and at 0 K. A negative energy favours the boundary over the guest's lowest site in the bulk. In 20 tests, twice the area moved such an energy by about 0.04 eV on average (3 to 6% of the mean size), and by 0.2 eV at most. The lab check above isn't of these energies.", "sort": "in place of Rh", "distance_from_the_boundary's_plane_A": 1.38, "segregation_energy_eV": {"r²SCAN": -0.15, "PBEsol": -0.17, "RPBE": -0.12}}, "by_coverage": [{"guests_per_nm2": 1.41, "guests'_spacing_along_their_rows_and_between_those_A": [8.5, 8.3], "doubts": ["Some of these results are doubtful; see the notes after them."], "results": {"r²SCAN": {"specific_resistance_fOhm_m2": 0.399, "conductance_per_fOhm_m2": 1.203, "perfect_crystal's_ballistic_conductance_per_fOhm_m2": 2.31, "percent_of_channels_reflected": 48.0, "program's_estimate_of_the_k_sum's_error_in_the_conductance_percent": 0.8}, "PBEsol": {"specific_resistance_fOhm_m2": 0.413, "conductance_per_fOhm_m2": 1.178, "perfect_crystal's_ballistic_conductance_per_fOhm_m2": 2.29, "percent_of_channels_reflected": 48.7, "program's_estimate_of_the_k_sum's_error_in_the_conductance_percent": 0.8}, "LAK": {"specific_resistance_fOhm_m2": 0.381, "conductance_per_fOhm_m2": 1.236, "perfect_crystal's_ballistic_conductance_per_fOhm_m2": 2.33, "percent_of_channels_reflected": 47.0, "program's_estimate_of_the_k_sum's_error_in_the_conductance_percent": 0.8}}, "clean_boundary's_specific_resistance_fOhm_m2": {"r²SCAN": 0.368, "PBEsol": 0.385, "LAK": 0.347}, "added_resistance_fOhm_m2": {"r²SCAN": 0.031, "PBEsol": 0.028, "LAK": 0.033}, "added_as_percent_of_the_clean": {"r²SCAN": 8, "PBEsol": 7, "LAK": 10}, "agreement": "All 3 methods with a value have it raise the resistance, by 7% to 10%.", "in_r²SCAN": {"guest's_neighbours_within_1.25_times_its_shortest_bonds_A": {"Rh": [2.57, 2.57, 2.62, 2.62, 2.63, 2.63, 2.64, 2.65, 2.65, 2.71, 2.71]}, "widening_over_the_clean_boundary_A": -0.03, "grains'_slide_from_the_start_A": 0.0, "largest_change_in_a_distance_under_3.5_A_from_the_start_A": 0.01, "guest's_Bader_charge_e": 0.2}, "notes_on_the_results": {"doubts": ["In r²SCAN and PBEsol and LAK this cell or the clean one lacks the second, refined self-consistent run, so their difference is less sure."]}}, {"guests_per_nm2": 2.83, "guests'_spacing_along_their_rows_and_between_those_A": [5.4, 6.6], "doubts": ["Some of these results are doubtful; see the notes after them."], "results": {"r²SCAN": {"specific_resistance_fOhm_m2": 0.446, "conductance_per_fOhm_m2": 1.139, "perfect_crystal's_ballistic_conductance_per_fOhm_m2": 2.31, "percent_of_channels_reflected": 50.8, "program's_estimate_of_the_k_sum's_error_in_the_conductance_percent": 0.8}, "PBEsol": {"specific_resistance_fOhm_m2": 0.457, "conductance_per_fOhm_m2": 1.122, "perfect_crystal's_ballistic_conductance_per_fOhm_m2": 2.3, "percent_of_channels_reflected": 51.3, "program's_estimate_of_the_k_sum's_error_in_the_conductance_percent": 0.8}, "LAK": {"specific_resistance_fOhm_m2": 0.428, "conductance_per_fOhm_m2": 1.166, "perfect_crystal's_ballistic_conductance_per_fOhm_m2": 2.33, "percent_of_channels_reflected": 49.9, "program's_estimate_of_the_k_sum's_error_in_the_conductance_percent": 0.8}}, "clean_boundary's_specific_resistance_fOhm_m2": {"r²SCAN": 0.368, "PBEsol": 0.385, "LAK": 0.347}, "added_resistance_fOhm_m2": {"r²SCAN": 0.078, "PBEsol": 0.072, "LAK": 0.081}, "added_as_percent_of_the_clean": {"r²SCAN": 21, "PBEsol": 19, "LAK": 23}, "agreement": "All 3 methods with a value have it raise the resistance, by 19% to 23%.", "in_r²SCAN": {"guest's_neighbours_within_1.25_times_its_shortest_bonds_A": {"Rh": [2.57, 2.57, 2.61, 2.61, 2.63, 2.63, 2.65, 2.66, 2.66, 2.69, 2.69]}, "widening_over_the_clean_boundary_A": -0.05, "grains'_slide_from_the_start_A": 0.02, "largest_change_in_a_distance_under_3.5_A_from_the_start_A": 0.08, "guest's_Bader_charge_e": 0.22}, "notes_on_the_results": {"doubts": ["In r²SCAN and PBEsol and LAK this cell or the clean one lacks the second, refined self-consistent run, so their difference is less sure."]}}, {"guests_per_nm2": 5.65, "guests'_spacing_along_their_rows_and_between_those_A": [2.7, 6.6], "doubts": ["Some of these results are doubtful; see the notes after them."], "results": {"r²SCAN": {"specific_resistance_fOhm_m2": 0.453, "conductance_per_fOhm_m2": 1.13, "perfect_crystal's_ballistic_conductance_per_fOhm_m2": 2.31, "percent_of_channels_reflected": 51.2, "program's_estimate_of_the_k_sum's_error_in_the_conductance_percent": 0.8}, "PBEsol": {"specific_resistance_fOhm_m2": 0.465, "conductance_per_fOhm_m2": 1.112, "perfect_crystal's_ballistic_conductance_per_fOhm_m2": 2.3, "percent_of_channels_reflected": 51.6, "program's_estimate_of_the_k_sum's_error_in_the_conductance_percent": 0.8}, "LAK": {"specific_resistance_fOhm_m2": 0.44, "conductance_per_fOhm_m2": 1.151, "perfect_crystal's_ballistic_conductance_per_fOhm_m2": 2.33, "percent_of_channels_reflected": 50.7, "program's_estimate_of_the_k_sum's_error_in_the_conductance_percent": 0.8}}, "clean_boundary's_specific_resistance_fOhm_m2": {"r²SCAN": 0.368, "PBEsol": 0.385, "LAK": 0.347}, "added_resistance_fOhm_m2": {"r²SCAN": 0.085, "PBEsol": 0.079, "LAK": 0.093}, "added_as_percent_of_the_clean": {"r²SCAN": 23, "PBEsol": 21, "LAK": 27}, "agreement": "All 3 methods with a value have it raise the resistance, by 21% to 27%.", "in_r²SCAN": {"guest's_neighbours_within_1.25_times_its_shortest_bonds_A": {"Rh": [2.52, 2.52, 2.56, 2.56, 2.59, 2.59, 2.62, 2.64, 2.64], "Cu": [2.69, 2.69]}, "widening_over_the_clean_boundary_A": -0.13, "grains'_slide_from_the_start_A": 0.1, "largest_change_in_a_distance_under_3.5_A_from_the_start_A": 0.13, "guest's_Bader_charge_e": 0.18}, "notes_on_the_results": {"doubts": ["In r²SCAN and PBEsol and LAK this cell or the clean one lacks the second, refined self-consistent run, so their difference is less sure."]}}], "the_boundary": {"about": "In r²SCAN, for the clean boundary in the periodic bicrystal. A bond joins atoms within 3.24 Å. An atom is disturbed if its neighbours lie, as a root mean square, over a tenth of the shortest bond from their places in either grain.", "lattice_constants_A": [3.801, 3.801, 3.801], "energy_J_m2": 0.969, "excess_volume_A3_per_A2": 0.21, "repeat's_area_A2": 17.7, "the_boundary's_plane_is": "a glide plane", "disturbed_atoms_per_nm2": 33.9, "net_bonds_missing_per_nm2": 22.6, "shortest_distances_A": {"bicrystal": {"Rh–Rh": 2.59}, "bulk": {"Rh–Rh": 2.69}}}, "structure_at_5.65_guests_per_nm2": {"guest's_place_among_the_atoms_between_counted_from_0": 10, "repeat_in_the_plane_A": [[2.6874, 0.0, 0.0], [0.0, 6.5829, 0.0]], "lower_crystal": {"fills_the_heights_below_A": 3.209, "vectors_A": [[-2.6874, 0.0, 0.0], [0.0, -6.5829, 0.0], [1.3437, -2.1943, 0.7758]], "atoms_A": [["Rh", 0.67, 3.836, 6.7]]}, "atoms_between_A": [["Rh", 0.67, 6.025, 3.611], ["Rh", 2.014, 3.83, 4.372], ["Rh", 0.67, 1.631, 5.141], ["Rh", 2.013, 6.029, 5.949], ["Rh", 0.67, 3.839, 6.685], ["Rh", 2.013, 1.641, 7.463], ["Rh", 0.67, 6.023, 8.301], ["Rh", 2.013, 3.831, 8.967], ["Rh", 0.669, 1.631, 9.791], ["Rh", 2.013, 6.086, 10.659], ["Cu", 0.669, 3.87, 11.149], ["Rh", 2.013, 1.845, 12.038], ["Rh", 2.013, 4.877, 13.034], ["Rh", 0.669, 0.441, 13.782], ["Rh", 2.012, 2.656, 14.523], ["Rh", 0.669, 4.83, 15.305], ["Rh", 2.012, 0.45, 16.097], ["Rh", 0.669, 2.64, 16.853], ["Rh", 2.012, 4.834, 17.637], ["Rh", 0.669, 0.441, 18.413], ["Rh", 2.012, 2.641, 19.175], ["Rh", 0.669, 4.832, 19.966], ["Rh", 2.012, 0.444, 20.742], ["Rh", 0.669, 2.639, 21.504]], "upper_crystal": {"fills_the_heights_above_A": 21.903, "vectors_A": [[2.6874, 0.0, 0.0], [0.0, 6.5829, 0.0], [-1.3437, 2.1943, 0.7758]], "atoms_A": [["Rh", 0.669, 0.447, 18.412]]}}, "run_times": ["r²SCAN relaxation between two leads, in our DFT code, 2 runs (42 atoms): 49 to 234 s each on 16 vCPUs (AMD EPYC, Intel Xeon).", "r²SCAN relaxation of a bicrystal and its third vector, in our DFT code (128 atoms): 15 s on one H100.", "r²SCAN relaxation of a bicrystal and its third vector, in our DFT code (128 atoms): 56 s on 32 vCPUs (Intel Xeon).", "r²SCAN relaxation between two leads, in our DFT code, 2 runs (84 to 168 atoms): 18 to 21 s each on one H100.", "r²SCAN transmission in our DFT code, 2 runs (124 to 248 atoms): 2,495 to 12,229 s each on 32 vCPUs (AMD EPYC 9755, Intel Xeon).", "PBEsol transmission in our DFT code (248 atoms): 405 s on one H100.", "LAK transmission in our DFT code (248 atoms): 435 s on one H100.", "r²SCAN transmission in our DFT code, 2 runs (62 atoms): 545 to 1,264 s each on 16 vCPUs (AMD EPYC 9755, Intel Xeon 6975P-C).", "PBEsol transmission in our DFT code, 2 runs (62 atoms): 543 to 1,377 s each on 16 vCPUs (Intel Xeon 6975P-C, Intel Xeon Platinum 8375C).", "LAK transmission in our DFT code, 2 runs (62 atoms): 691 to 3,196 s each on 16 vCPUs (Intel Xeon, Intel Xeon 6975P-C).", "r²SCAN relaxation of a bicrystal and its third vector, in our DFT code, 4 runs (32 to 64 atoms): 22 to 124 s each on 16 vCPUs (Intel Xeon, Intel Xeon 6975P-C).", "PBEsol transmission in our DFT code (124 atoms): 1,602 s on 32 vCPUs (AMD EPYC).", "LAK transmission in our DFT code (124 atoms): 2,946 s on 32 vCPUs (Intel Xeon)."]}